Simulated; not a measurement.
{"formula": "HoCoGe2", "space_group": "Cmcm", "property": "plasma frequency and Fermi velocity", "method": {"name": "r²SCAN", "program": "Our DFT code and BoltzTraP2 26.3.1", "known_error": "In our tests on 28 metals, its plasma frequencies missed the measured ones by 13% in the median and were mostly too high, most of all in the magnets Fe and FeSn, at 1.7 and 2.6 times the measured."}, "notes": ["BoltzTraP2 interpolated the bands from 265 irreducible k-points. The sums over the Fermi surface are at 300 K, without spin–orbit coupling. The plasma frequency is Drude's, unscreened. All electrons are taken to have one mean free path λ, which isn't calculated. Correlations that make electrons heavier are left out.", "The remaining notes are on the crystal's structure and ground state.", "A real form can lie above another if it is made at high pressure or temperature. DFT can also misrank two forms, as r²SCAN puts rutile above anatase, and hcp Co above bcc.", "Ho is calculated as trivalent, with its 4f electrons held in the core, so their moment and levels are left out. Its PAW file is pslibrary's, regenerated with an added f projector that was set by agreement with VASP.", "r²SCAN puts the magnetic metals Cr, Fe and Co too low in energy beside many of their compounds, so one that has been made can seem unstable, most of all where that element is among its competing phases."], "caution": "The crystal's structure or ground state is in some doubt; see the notes after the results.", "structure": {"cell": {"a": 4.094, "b": 16.414, "c": 4.108}, "sites": [["Ho", "4c", 0, 0.1102, 0.25], ["Co", "4c", 0, 0.3195, 0.25], ["Ge", "4c", 0, 0.4555, 0.25], ["Ge", "4c", 0, 0.7493, 0.25]], "relaxed_in": "r²SCAN", "starting_structure": "a calculated one from the Materials Project"}, "values": {"plasma_frequency_eV": 4.7, "rms_fermi_velocity_1e5_m_per_s": 6.0, "resistivity_times_mean_free_path_1e-16_ohm_m2": 13.7, "lowest_plasma_frequency_eV": 2.65, "highest_plasma_frequency_eV": 5.83, "resistivity_times_mean_free_path_along_best_axis_1e-16_ohm_m2": 9.22, "resistivity_times_mean_free_path_along_worst_axis_1e-16_ohm_m2": 40.2}, "ground_state": {"method": "r²SCAN", "program": "our DFT code", "energy_above_hull_meV_per_atom": 15, "magnetic_order_without_4f_moments": "none"}, "notes_on_the_results": {"notes": ["The plasma frequency is 5.83 eV along c, 5.03 along a and 2.65 along b, with a root mean square of 4.70. On their own k-mesh, these sums have 0.41 states per eV and atom at the Fermi level.", "The resistivity times λ is 9.22 × 10⁻¹⁶ Ω m² along c, 11.7 along a and 40.2 along b, with a harmonic mean of 13.7.", "The remaining notes are on the crystal's structure and ground state.", "Another structure of this formula, one built by analogy with a form of HoIrGe₂, in space group Immm, lies 6 meV per atom below the crystal."]}, "run_times": {"this_property": ["Our DFT code, r²SCAN single point with band energies (8 atoms, 320 k-points, bands at 112 k-points): 25 s on 4 vCPUs (AMD EPYC).", "Our DFT code, r²SCAN single point with band energies, 2 runs (8 atoms, 320 k-points): 12 s (bands at 265 k-points) and 12 s (bands at 320 k-points) on 16 vCPUs (AMD EPYC).", "BoltzTraP2, band interpolation and Boltzmann transport, 2 runs (8 atoms, 5 bands): 4 s (112 irreducible k-points) and 6 s (265 irreducible k-points) on 4 vCPUs (AMD EPYC).", "Together these used 8.7 vCPU-minutes."]}}